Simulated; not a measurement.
{"formula": "Sr3V2O8", "space_group": "R-3m", "property": "point defect", "of": {"defect": "O vacancy", "site_is_one_of": [["O", "6c", 0, 0, 0.3219], ["O", "18h", 0.1659, 0.8341, 0.5652]]}, "method": {"name": "r²SCAN supercell at one k-point, searched from several starting structures in PBEsol, corrected for its size, and set against HSE06's band edges", "program": "VASP 6.6.1, with our DFT code for the band edges and the permittivity, and pydefect 0.10.1 for the correction", "known_error": "Seven anion vacancies' levels were 0.6 eV from measured ones on average; formation energies were 0.5 eV off for Schottky and Frenkel pairs, nearly all in halides, and a like calculation of neutral oxygen vacancies was 0.8 eV off."}, "notes": ["Charges from +2 to 0 were calculated, in a supercell of 78 atoms whose images lie 10.9 Å apart. There, at one mean-value k-point, away from Γ, VASP relaxed seven defect structures with PBEsol, and then, with r²SCAN, the best at each charge that the defect held. A relaxation stops, often at its first step in the second functional, once it is predicted to gain under 4 meV more in the first or 8 meV in the second, and that gain is counted. One that runs out of steps may have up to 50 meV left. The size correction (after Kumagai and Oba) uses a static permittivity taken as 9 to 76 by axis. In our DFT code's perturbation theory with r²SCAN a polar vibration is too near zero in frequency to fix the permittivity, and that vibration is taken as real and very soft.", "The remaining notes are on the crystal's structure and ground state.", "In our tests on thirteen oxides of pentavalent V, the gap in r²SCAN was from 13% narrower than the measured one to 30% wider, and more often wider."], "caution": "Some of these results are doubtful; see the notes after them.", "values": {"stable_charges": null, "transition_levels": null, "formation_energy_with_fermi_level_at_valence_band_top_eV": null, "formation_energy_with_fermi_level_in_mid_gap_eV": null}, "structure": {"cell": {"a": 5.609, "c": 20.12}, "sites": [["Sr", "3a", 0, 0, 0], ["Sr", "6c", 0, 0, 0.202], ["V", "6c", 0, 0, 0.4061], ["O", "6c", 0, 0, 0.3219], ["O", "18h", 0.1659, 0.8341, 0.5652]], "relaxed_in": "r²SCAN", "starting_structure": "a measured one from the Crystallography Open Database"}, "ground_state": {"method": "r²SCAN", "program": "our DFT code", "energy_above_hull_meV_per_atom": 0, "magnetic_order": "none"}, "notes_on_the_results": {"notes": ["The band edges are HSE06's, by our DFT code, 5.3 eV apart. Aligned by the mean electrostatic potential, HSE06's valence-band top lies 0.69 eV below r²SCAN's, and its conduction-band bottom 0.54 eV above r²SCAN's, whose gap is 4.06 eV with the supercell's settings. Unless it is said below, a deep level stays put while those edges move, so its depth changes by that edge's shift.", "The defect's levels aren't settled, since the perfect crystal itself gains by the distortion that the defect sets off.", "What follows is what came out all the same, and none of it is settled. Started from the distortion around one of the defect's states, the perfect supercell falls by 0.19 eV in PBEsol, and each state's energy may hold a gain of that kind. As the Fermi level rises through the gap, the defect's charge goes from +2 to +1, then 0. (+2/+1) lies 3.81 eV above the valence-band top and 1.47 eV below the conduction-band bottom. (+1/0) lies 3.95 eV above the valence-band top and 1.34 eV below the conduction-band bottom.", "At a charge of +2, one O atom nearby moves 2.3 Å, into the empty site (so that the vacancy is then on that atom's site), and then has 1 V at 1.68 Å. At a charge of +1, with one unpaired electron and 84% of the atoms' spin on two V, one O atom nearby moves 2.3 Å, into the empty site (so that the vacancy is then on that atom's site), and then has 1 V at 1.70 Å. At a charge of 0, its nearest V (at first 1.69 Å away) moves about 0.05 Å outwards.", "Formation energy, not settled: −1.15 eV with the Fermi level in mid-gap (−6.44 eV at the valence-band top and 1.32 eV at the conduction-band bottom), under the conditions of growth that favour the defect most, with a chemical potential, counted from the element at 0 K, of −4.09 eV for O, in equilibrium with solid Sr₃V₂O₇ from the Materials Project. Under the conditions that favour it least, it costs 2.99 eV more. Where the energy is below zero, the defect would form until it had moved the Fermi level.", "At a charge of +1 the defect can capture a hole from the valence-band top, which frees 3.81 eV. Its luminescence isn't settled, since its levels aren't, so these numbers are only for information. The atoms then move, by 2.4 amu^½ Å in mass-weighted distance, and give 0.88 eV to phonons, so the emission peaks at 2.93 eV. Of that relaxation, 0.39 eV is the correction for the cell's size, mostly for the ions' polarisation beyond it. The motion and its forces are only those within the cell. By the forces that set off that motion, the phonons' mean energy is 79 meV, and so the Huang–Rhys factor is 11. That makes the band 0.62 eV wide at half its height in the cold, and 0.65 eV at 300 K. The two states' parabolas cross 2.4 eV up, which is the classical barrier to capture without light. Any error in HSE06's gap passes into these energies.", "It didn't settle on every site, so a lower one may have been missed. No run was made at a negative charge, since the search stops where PBEsol shows no level of the defect's own for more electrons, so such a state isn't ruled out.", "At a charge of +2 and +1 the vacancy has moved from the site that is named to a neighbouring one, which may be of another kind. Only the nearest neighbours are listed, so longer bonds may be left out."]}, "run_times": {"this_property": ["Our DFT code, r²SCAN single point (13 atoms, 4×4×4 k-mesh): 6 s on 4 vCPUs (AMD EPYC).", "Our DFT code, HSE06 single point with band energies (13 atoms, 36 k-points, bands at 3 k-points): 18 s on 16 vCPUs (AMD EPYC).", "Our DFT code, r²SCAN single point with band energies (13 atoms, 100 k-points, bands at 4 k-points): 10 s on 4 vCPUs (AMD EPYC).", "Our DFT code, r²SCAN DFPT Γ-point phonons, permittivity and Born charges with their ground state (13 atoms, 4×4×4 k-mesh, 4×4×4 k-mesh for the density and further k-points of its own for the field's response): 19 s on 16 vCPUs (Intel Xeon).", "pydefect, finite-size charge corrections, 8 runs: 2 to 4 s each on 4 vCPUs, summing to 21 s.", "Its runs, timed or not, include those on the perfect crystal, and any on an element, but not those behind its hull of competing phases."]}}